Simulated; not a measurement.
{"formula": "CsGeBr3", "space_group": "R3m", "property": "effective masses", "method": {"name": "r²SCAN+rVV10 without spin–orbit coupling or phonons, as the bare bands' conductivity masses, averaged over each edge's carriers at 300 K", "program": "The DFT code and BoltzTraP2 26.3.1", "known_error": "In our tests against HSE06 with spin–orbit coupling, r²SCAN's mean masses were 8% off for the electrons of 12 semiconductors and 13% off for the holes of nine, which were mostly too light."}, "notes": ["A carrier's mass is the harmonic mean over directions.", "The distance to the next band is the least at one k-point, among the states within 0.1 eV of the edge.", "Coordinates of k are in the reciprocal axes of the conventional cell.", "The remaining notes are on the crystal's structure and ground state.", "The gap of a halide in r²SCAN+rVV10 is typically 25 to 35% too narrow, by our tests."], "values": {"electron_mass_mₑ": 0.31, "electron_masses_by_direction_mₑ": {"in the ab plane": 0.37, "along c": 0.24}, "electron_density_of_states_mass_mₑ": 0.3, "effective_density_of_conduction_states_at_300_K_per_cm3": 4.2e+18, "conduction_bottom_at": "zone-boundary point k = (0, 0, 1.5)", "distance_to_the_next_conduction_band_eV": 0.08, "hole_mass_mₑ": 0.15, "hole_masses_by_direction_mₑ": {"in the ab plane": 0.15, "along c": 0.13}, "hole_density_of_states_mass_mₑ": 0.14, "effective_density_of_valence_states_at_300_K_per_cm3": 1.3e+18, "valence_top_at": "zone-boundary point k = (0, 0, 1.5)", "distance_to_the_next_valence_band_eV": 2.15}, "structure": {"cell": {"a": 7.827, "c": 9.849}, "sites": [["Cs", "3a", 0, 0, 0], ["Ge", "3a", 0, 0, 0.4767], ["Br", "9b", 0.1606, 0.8394, 0.3423]], "relaxed_in": "r²SCAN+rVV10", "starting_structure": "a calculated one from the Materials Project"}, "ground_state": {"method": "r²SCAN+rVV10", "program": "dft", "energy_above_hull_meV_per_atom": 0, "magnetic_order": "none"}, "run_times": {"this_property": ["r²SCAN+rVV10 single point with band energies (5 atoms, 54 k-points, bands at 58 k-points): 6 s on 4 vCPUs (AMD EPYC).", "r²SCAN+rVV10 single point with band energies, 5 runs (5 atoms, 54 k-points): from 7 s (bands at 196 k-points) to 9 s (bands at 320 k-points) on 16 vCPUs (AMD EPYC), summing to 38 s.", "BoltzTraP2, band interpolation and Boltzmann transport (5 atoms, 4 bands, 734 irreducible k-points): 41 s on 4 vCPUs (Intel Xeon).", "Together these used 13 vCPU-minutes."]}}